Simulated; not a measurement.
{"series": "the O vacancy + H₂ → 2 H on its cations, at the vacancy that O122 leaves in a stack of amorphous HfO₂ on amorphous InGa₃Zn₂O₈, and in stacks made from the same glass, by the channel's share of In among In and Ga", "what_changes": "the channel's share of In among In and Ga, and with it the glass's own bonds and built-in field, as it rearranged when its cations were replaced. So a change between members is partly an accident of this small cell, and needn't have the sign of the mean over a film", "about": "These values are gathered from the members' own records, and the series may have further members that aren't given here. A pair of members is compared in the methods that have both. The methods disagree on it if two put it in opposite orders, each by more than any stated margin, and it's otherwise too close to tell if one is within that margin. Signs are counted likewise. A percentage is null where the mean size is within the margin. Agreement between methods doesn't show that they're right.", "quantities": [{"quantity": "the barrier from the start, in eV", "methods_and_checks": ["Plane-wave PAW DFT, with waves that fade out about a cutoff of 510 eV and end at 561, the one k-point (¼, ¼, ¼) and 0.01 eV of Gaussian smearing. A learned potential proposed each route, and r²SCAN and HSE06 each relaxed its ends and its elastic band, unless a member's note says otherwise. The other hybrids are single points on HSE06's path, and the other functionals on r²SCAN's. Each member has its own lowest route, so the partner atoms can differ, as well as what the series changes. A route has a start and an end. Each is this route's own local minimum, with the reactants or the products side by side, and their lowest form can lie well under it. A site alone was relaxed once from the clean stack's structure, with no search for lower forms. Against 10 measured activation energies of H₂'s reaction with dangling bonds and of the H's loss, with zero-point terms, HSE06 was 0.35 eV off on average (16% of their size). That missed our marks, but beat predicting no change between like cases. The others' mean misses were: HISS 0.36 eV (17%), r²SCAN 0.39 eV (18%). At the Si and Ge of a channel, its barriers counted from H₂ in the gas were on average 0.33 eV too low (21%), and its energies to free an H atom 0.48 eV too high (18%). Some of the measured barriers count from H₂ dissolved in the oxide, which could move that first error by 0.1 eV (6%) either way. Those are all in Si, SiGe, SiC or SiO₂, and no other material's, passivant's or step's energy was checked."], "members": [{"member": "25%: a vacancy of O, with amorphous InGa₃Zn₂O₈", "note": "The two paths differ in whether O67–Hf145 and Ga14–O115 change, so some of the functionals' spread may come from that.", "HSE06": 1.06, "HISS": 1.05, "r²SCAN": 1.04, "r²SCAN+rVV10": 1.04, "RPBE": 1.21}, {"member": "50%: a vacancy of O, with amorphous InGaZnO₄", "note": "In HSE06 and r²SCAN an atom over 5 Å away moves by over 0.4 Å between the ends, so the energies may include a change in the stack itself. In r²SCAN another route's start, with the reactants placed otherwise, lies 0.17 eV under this one's, so the barrier from there is that much higher. In r²SCAN another route's end, with the products placed otherwise, lies 0.05 eV under this one's, so the barrier from there is that much higher. The two paths differ in whether Ga8–O211 changes, so some of the functionals' spread may come from that.", "HSE06": 0.78, "HISS": 0.72, "r²SCAN": 0.75, "r²SCAN+rVV10": 0.76, "RPBE": 0.64}, {"member": "75%: a vacancy of O, with amorphous In₃GaZn₂O₈", "note": "In HSE06 and r²SCAN an atom over 5 Å away moves by over 0.4 Å between the ends, so the energies may include a change in the stack itself. The two paths differ in whether Ga16–Ga17 changes, so some of the functionals' spread may come from that.", "HSE06": 0.72, "HISS": 0.75, "r²SCAN": 0.67, "r²SCAN+rVV10": 0.68, "RPBE": 0.72}], "agreement": {"margin": 0.05, "all methods": {"on_each_member's_sign": {"agree": 3, "disagree": 0}, "on_each_pair's_order": {"agree": 2, "disagree": 1}}, "HISS against HSE06": {"on_each_member's_sign": {"agree": 3, "disagree": 0}, "on_each_pair's_order": {"agree": 2, "disagree": 0, "too_close_to_tell": 1}, "mean_difference": -0.0133, "mean_absolute_difference_as_percent_of_the_mean_size": 3.9, "mean_absolute_difference_in_changes_between_members_as_percent_of_their_mean_size": 26.5}, "r²SCAN against HSE06": {"on_each_member's_sign": {"agree": 3, "disagree": 0}, "on_each_pair's_order": {"agree": 3, "disagree": 0}, "mean_difference": -0.0333, "mean_absolute_difference_as_percent_of_the_mean_size": 3.9, "mean_absolute_difference_in_changes_between_members_as_percent_of_their_mean_size": 8.8}, "r²SCAN+rVV10 against HSE06": {"on_each_member's_sign": {"agree": 3, "disagree": 0}, "on_each_pair's_order": {"agree": 3, "disagree": 0}, "mean_difference": -0.0267, "mean_absolute_difference_as_percent_of_the_mean_size": 3.1, "mean_absolute_difference_in_changes_between_members_as_percent_of_their_mean_size": 5.9}, "RPBE against HSE06": {"on_each_member's_sign": {"agree": 3, "disagree": 0}, "on_each_pair's_order": {"agree": 2, "disagree": 1}, "mean_difference": 0.00333, "mean_absolute_difference_as_percent_of_the_mean_size": 11.3, "mean_absolute_difference_in_changes_between_members_as_percent_of_their_mean_size": 85.3}}}, {"quantity": "the reverse barrier, in eV", "methods_and_checks": ["Plane-wave PAW DFT, with waves that fade out about a cutoff of 510 eV and end at 561, the one k-point (¼, ¼, ¼) and 0.01 eV of Gaussian smearing. A learned potential proposed each route, and r²SCAN and HSE06 each relaxed its ends and its elastic band, unless a member's note says otherwise. The other hybrids are single points on HSE06's path, and the other functionals on r²SCAN's. Each member has its own lowest route, so the partner atoms can differ, as well as what the series changes. A route has a start and an end. Each is this route's own local minimum, with the reactants or the products side by side, and their lowest form can lie well under it. A site alone was relaxed once from the clean stack's structure, with no search for lower forms. Against 10 measured activation energies of H₂'s reaction with dangling bonds and of the H's loss, with zero-point terms, HSE06 was 0.35 eV off on average (16% of their size). That missed our marks, but beat predicting no change between like cases. The others' mean misses were: HISS 0.36 eV (17%), r²SCAN 0.39 eV (18%). At the Si and Ge of a channel, its barriers counted from H₂ in the gas were on average 0.33 eV too low (21%), and its energies to free an H atom 0.48 eV too high (18%). Some of the measured barriers count from H₂ dissolved in the oxide, which could move that first error by 0.1 eV (6%) either way. Those are all in Si, SiGe, SiC or SiO₂, and no other material's, passivant's or step's energy was checked."], "members": [{"member": "25%: a vacancy of O, with amorphous InGa₃Zn₂O₈", "note": "The two paths differ in whether O67–Hf145 and Ga14–O115 change, so some of the functionals' spread may come from that.", "HSE06": 1.18, "HISS": 1.39, "r²SCAN": 1.11, "r²SCAN+rVV10": 1.1, "RPBE": 0.87}, {"member": "50%: a vacancy of O, with amorphous InGaZnO₄", "note": "In HSE06 and r²SCAN an atom over 5 Å away moves by over 0.4 Å between the ends, so the energies may include a change in the stack itself. In r²SCAN another route's start, with the reactants placed otherwise, lies 0.17 eV under this one's, so the barrier from there is that much higher. In r²SCAN another route's end, with the products placed otherwise, lies 0.05 eV under this one's, so the barrier from there is that much higher. The two paths differ in whether Ga8–O211 changes, so some of the functionals' spread may come from that.", "HSE06": 1.05, "r²SCAN+rVV10": 1.12, "RPBE": 0.89}, {"member": "75%: a vacancy of O, with amorphous In₃GaZn₂O₈", "note": "In HSE06 and r²SCAN an atom over 5 Å away moves by over 0.4 Å between the ends, so the energies may include a change in the stack itself. The two paths differ in whether Ga16–Ga17 changes, so some of the functionals' spread may come from that.", "HSE06": 1.08, "HISS": 1.29, "r²SCAN": 1.02, "r²SCAN+rVV10": 1.01, "RPBE": 0.85}]}, {"quantity": "the reaction energy, in eV", "methods_and_checks": ["Plane-wave PAW DFT, with waves that fade out about a cutoff of 510 eV and end at 561, the one k-point (¼, ¼, ¼) and 0.01 eV of Gaussian smearing. A learned potential proposed each route, and r²SCAN and HSE06 each relaxed its ends and its elastic band, unless a member's note says otherwise. The other hybrids are single points on HSE06's path, and the other functionals on r²SCAN's. Each member has its own lowest route, so the partner atoms can differ, as well as what the series changes. A route has a start and an end. Each is this route's own local minimum, with the reactants or the products side by side, and their lowest form can lie well under it. A site alone was relaxed once from the clean stack's structure, with no search for lower forms. Against 10 measured activation energies of H₂'s reaction with dangling bonds and of the H's loss, with zero-point terms, HSE06 was 0.35 eV off on average (16% of their size). That missed our marks, but beat predicting no change between like cases. The others' mean misses were: HISS 0.36 eV (17%), r²SCAN 0.39 eV (18%). At the Si and Ge of a channel, its barriers counted from H₂ in the gas were on average 0.33 eV too low (21%), and its energies to free an H atom 0.48 eV too high (18%). Some of the measured barriers count from H₂ dissolved in the oxide, which could move that first error by 0.1 eV (6%) either way. Those are all in Si, SiGe, SiC or SiO₂, and no other material's, passivant's or step's energy was checked."], "members": [{"member": "25%: a vacancy of O, with amorphous InGa₃Zn₂O₈", "note": "The two paths differ in whether O67–Hf145 and Ga14–O115 change, so some of the functionals' spread may come from that.", "HSE06": -0.12, "HISS": -0.34, "r²SCAN": -0.07, "r²SCAN+rVV10": -0.06, "RPBE": 0.34}, {"member": "50%: a vacancy of O, with amorphous InGaZnO₄", "note": "In HSE06 and r²SCAN an atom over 5 Å away moves by over 0.4 Å between the ends, so the energies may include a change in the stack itself. In r²SCAN another route's start, with the reactants placed otherwise, lies 0.17 eV under this one's, so the barrier from there is that much higher. In r²SCAN another route's end, with the products placed otherwise, lies 0.05 eV under this one's, so the barrier from there is that much higher. The two paths differ in whether Ga8–O211 changes, so some of the functionals' spread may come from that.", "HSE06": -0.27, "HISS": -0.41, "r²SCAN": -0.38, "r²SCAN+rVV10": -0.36, "RPBE": -0.26}, {"member": "75%: a vacancy of O, with amorphous In₃GaZn₂O₈", "note": "In HSE06 and r²SCAN an atom over 5 Å away moves by over 0.4 Å between the ends, so the energies may include a change in the stack itself. The two paths differ in whether Ga16–Ga17 changes, so some of the functionals' spread may come from that.", "HSE06": -0.36, "HISS": -0.54, "r²SCAN": -0.35, "r²SCAN+rVV10": -0.33, "RPBE": -0.12}], "agreement": {"margin": 0.05, "all methods": {"on_each_member's_sign": {"agree": 2, "disagree": 1}, "on_each_pair's_order": {"agree": 2, "disagree": 1}}, "HISS against HSE06": {"on_each_member's_sign": {"agree": 3, "disagree": 0}, "on_each_pair's_order": {"agree": 3, "disagree": 0}, "mean_difference": -0.18, "mean_absolute_difference_as_percent_of_the_mean_size": 72.0, "mean_absolute_difference_in_changes_between_members_as_percent_of_their_mean_size": 33.3}, "r²SCAN against HSE06": {"on_each_member's_sign": {"agree": 3, "disagree": 0}, "on_each_pair's_order": {"agree": 2, "disagree": 0, "too_close_to_tell": 1}, "mean_difference": -0.0167, "mean_absolute_difference_as_percent_of_the_mean_size": 22.7, "mean_absolute_difference_in_changes_between_members_as_percent_of_their_mean_size": 66.7}, "r²SCAN+rVV10 against HSE06": {"on_each_member's_sign": {"agree": 3, "disagree": 0}, "on_each_pair's_order": {"agree": 2, "disagree": 0, "too_close_to_tell": 1}, "mean_difference": 0.0, "mean_absolute_difference_as_percent_of_the_mean_size": 24.0, "mean_absolute_difference_in_changes_between_members_as_percent_of_their_mean_size": 62.5}, "RPBE against HSE06": {"on_each_member's_sign": {"agree": 2, "disagree": 1}, "on_each_pair's_order": {"agree": 2, "disagree": 1}, "mean_difference": 0.237, "mean_absolute_difference_as_percent_of_the_mean_size": 94.7, "mean_absolute_difference_in_changes_between_members_as_percent_of_their_mean_size": 187.5}}}, {"quantity": "the top's height over the separated reactants, with the site neutral, any molecule in the gas and any carrier at the band edge of the material that each member names, in eV", "methods_and_checks": ["Plane-wave PAW DFT, with waves that fade out about a cutoff of 510 eV and end at 561, the one k-point (¼, ¼, ¼) and 0.01 eV of Gaussian smearing. A learned potential proposed each route, and r²SCAN and HSE06 each relaxed its ends and its elastic band, unless a member's note says otherwise. The other hybrids are single points on HSE06's path, and the other functionals on r²SCAN's. Each member has its own lowest route, so the partner atoms can differ, as well as what the series changes. A route has a start and an end. Each is this route's own local minimum, with the reactants or the products side by side, and their lowest form can lie well under it. A site alone was relaxed once from the clean stack's structure, with no search for lower forms. Against 10 measured activation energies of H₂'s reaction with dangling bonds and of the H's loss, with zero-point terms, HSE06 was 0.35 eV off on average (16% of their size). That missed our marks, but beat predicting no change between like cases. The others' mean misses were: HISS 0.36 eV (17%), r²SCAN 0.39 eV (18%). At the Si and Ge of a channel, its barriers counted from H₂ in the gas were on average 0.33 eV too low (21%), and its energies to free an H atom 0.48 eV too high (18%). Some of the measured barriers count from H₂ dissolved in the oxide, which could move that first error by 0.1 eV (6%) either way. Those are all in Si, SiGe, SiC or SiO₂, and no other material's, passivant's or step's energy was checked."], "members": [{"member": "50%: a vacancy of O, with amorphous InGaZnO₄", "note": "In HSE06 and r²SCAN an atom over 5 Å away moves by over 0.4 Å between the ends, so the energies may include a change in the stack itself. In r²SCAN another route's start, with the reactants placed otherwise, lies 0.17 eV under this one's, so the barrier from there is that much higher. In r²SCAN another route's end, with the products placed otherwise, lies 0.05 eV under this one's, so the barrier from there is that much higher. The two paths differ in whether Ga8–O211 changes, so some of the functionals' spread may come from that."}, {"member": "75%: a vacancy of O, with amorphous In₃GaZn₂O₈", "note": "In HSE06 and r²SCAN an atom over 5 Å away moves by over 0.4 Å between the ends, so the energies may include a change in the stack itself. The two paths differ in whether Ga16–Ga17 changes, so some of the functionals' spread may come from that."}]}]}